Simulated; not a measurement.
{"formula": "CaLaCu2O5", "space_group": "P4/mmm", "property": "band gap", "method": {"name": "HSE06, without phonons or spin–orbit coupling", "program": "dft", "known_error": "In our tests on nine magnetic oxides of copper, HSE06's gap was always wider than the measured one, by 1.4 eV on average."}, "notes": ["Whether the gap is direct is judged in the zone of the magnetic cell, which is twice as large as the crystal's primitive cell and folds its bands.", "HSE06 can hold up moments and open a false gap in a compound of more than divalent copper that is really a metal.", "The remaining notes are on the crystal's structure and ground state.", "Without a U, r²SCAN can turn an insulating oxide or halide with moments into a metal.", "r²SCAN can give a metal moments that are too large, or that the real one lacks, and can choose the wrong order."], "values": {"band_gap_eV": 0.63, "gap_type": "indirect", "least_direct_gap_eV": 1.32, "sizes_of_the_largest_moments_within_atomic_spheres_μB": {"Cu": 0.77, "O": 0.4}}, "structure": {"cell": {"a": 3.827, "c": 7.058}, "sites": [["Ca", "1a", 0, 0, 0], ["La", "1b", 0, 0, 0.5], ["Cu", "2h", 0.5, 0.5, 0.2205], ["O", "1d", 0.5, 0.5, 0.5], ["O", "4i", 0, 0.5, 0.2196]], "relaxed_in": "r²SCAN", "starting_structure": "a calculated one from the Alexandria database"}, "ground_state": {"method": "r²SCAN", "program": "dft", "energy_above_hull_meV_per_atom": 57, "band_gap_eV": 0.0, "magnetic_order": "antiferromagnetic"}, "notes_on_the_results": {"notes": ["The structure was relaxed as a metal's, since r²SCAN leaves it no gap."]}, "run_times": {"this_property": ["HSE06 single point with band energies, 3 runs (18 atoms, 75 k-points, bands at 3 k-points, spin-polarised): 68 to 88 s each on 16 vCPUs (AMD EPYC), summing to 3.8 min.", "PBEsol+U single point, 2 runs (18 atoms, 16 k-points, spin-polarised): 9 s each on 4 vCPUs (AMD EPYC).", "PBEsol+U search for the lowest filling of the orbitals (18 atoms, 16 k-points, spin-polarised, light settings): 67 s on 4 vCPUs (AMD EPYC).", "Together these used 66 vCPU-minutes."]}}